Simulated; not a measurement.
{"formula": "V3Co20B6", "space_group": "Fm-3m", "property": "surface energy and work function", "of": {"face": "(1 0 0)", "termination": "half a plane of V, with B at 0.23 Å beneath it as cut"}, "method": {"name": "r²SCAN on a slab", "program": "dft", "known_error": "In our r²SCAN tests on four faces of Fe and Ni, work functions were 0.25 to 1.0 eV too low, and Fe's mean surface energy matched measurement; other magnets' are untested."}, "notes": ["The slab was started in the crystal's magnetic order, and no other was tried at the face.", "The surface stress is rough: in our test on one face of a metal, it went from 0.8 to 1.9 N/m with the mesh and the thickness.", "The moments are sizes, for each element's outermost atoms, however deep those lie. Each is within a sphere whose radius is about 0.4 of its atom's shortest bond, so a change in that bond at the face changes the value by that alone.", "The cut leaves half of one plane on each side, and a face that ends in a whole plane can have very different values.", "The cut breaks 37.2 Co–Co (2.30 to 2.55 Å), 29.7 V–Co (2.34 to 2.84 Å) and 14.9 Co–B (2.06 Å) bonds per nm², for the two new faces together.", "The slab is bare and stoichiometric. A learned potential (PET-OMat) chose its cut and starting positions, from which r²SCAN relaxed it. A reconstruction may have been missed, and no other thickness was tried.", "The remaining notes are on the crystal's structure and ground state.", "r²SCAN puts the magnetic metals Cr, Fe and Co too low in energy beside many of their compounds, so one that has been made can seem unstable, most of all where that element is among its competing phases.", "r²SCAN can give a metal moments that are too large, or that the real one lacks, and can choose the wrong order."], "structure": {"cell": {"a": 10.376}, "sites": [["V", "4a", 0, 0, 0], ["V", "8c", 0.25, 0.25, 0.25], ["Co", "32f", 0.3804, 0.3804, 0.3804], ["Co", "48h", 0, 0.1717, 0.1717], ["B", "24e", 0.2723, 0, 0]], "relaxed_in": "r²SCAN", "starting_structure": "a calculated one from the Materials Project", "slab": {"atoms": 58, "thickness_A": 10.4, "surface_cell": {"a": 7.34, "b": 7.34, "gamma": 90.0}}}, "values": {"surface_energy_J_per_m2": 2.95, "work_function_eV": 4.38, "tensile_surface_stress_averaged_over_directions_N_per_m": 1.6, "outer_atoms_move_out_from_slab_middle_A": {"V": -0.38}, "moment_within_spheres_of_topmost_atoms_μB": {"V": 1.46, "Co": 1.72}, "their_moment_within_spheres_in_the_crystal_μB": {"V": 0.79, "Co": 1.48}}, "ground_state": {"method": "r²SCAN", "program": "dft", "energy_above_hull_meV_per_atom": 66, "magnetic_order": "ferrimagnetic"}, "notes_on_the_results": {"notes": ["Another cut of this face gives 2.9 J/m², as the mean of its two sides.", "Another cut of this face gives 2.91 J/m², as the mean of its two sides."]}, "run_times": {"this_property": ["The learned potential PET-OMat, first guess at the structure, which DFT may not use (29 atoms): 9 s on 4 vCPUs (AMD EPYC).", "The learned potential PET-OMat, screening and relaxations of candidate slabs, 3 runs (at most 96 atoms): from 33 s (1 face) to 54 s (3 faces) on 16 vCPUs (AMD EPYC), summing to 2.1 min.", "r²SCAN relaxation in a fixed cell, 2 runs (58 atoms, 25 k-points, spin-polarised, cell with vacuum): 87 s (6 steps) and 2.8 min (14 steps) on 16 vCPUs (AMD EPYC).", "r²SCAN relaxation in a fixed cell (87 atoms, 20 k-points, spin-polarised, cell with vacuum, 7 steps): 15 s on one H100 GPU.", "r²SCAN single point, 3 runs (spin-polarised): from 91 s (58 atoms, 64 k-points, cell with vacuum) to 7.0 min (87 atoms, 48 k-points, cell with vacuum) on 16 vCPUs, summing to 11 min.", "r²SCAN single point, 3 runs (spin-polarised): from 7 s (58 atoms, 64 k-points, cell with vacuum) to 9 s (29 atoms, 832 k-points) on one H100 GPU, summing to 23 s.", "r²SCAN relaxation in a fixed cell, 2 runs (58 atoms, 25 k-points, spin-polarised, cell with vacuum, 6 steps): 2.6 to 3.6 min each on 16 vCPUs (Intel Xeon).", "r²SCAN single point, 2 runs (58 atoms, 64 k-points, spin-polarised, cell with vacuum): 4.4 to 4.5 min each on 16 vCPUs (Intel Xeon).", "Together these used 8.5 vCPU-hours and 38 s of an H100.", "These runs were for 5 cuts of its faces together."]}}